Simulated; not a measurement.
{"formula": "PtTe4Cl", "space_group": "C2/m", "property": "orbital make-up of the electronic states", "method": {"name": "r²SCAN+rVV10, with Löwdin's projections of the states", "program": "our DFT code", "known_error": "In our tests on 61 crystals, our DFT code and VASP agreed within 0.05 eV on a centre and 1 point on a share nine times in ten, but another choice of orbitals often changes a share by 10 to 60% of itself, and typically moves a centre by 0.1 eV, or by 0.3 for an early metal's d and 0.7 for a metal's p."}, "notes": ["Our DFT code projects the states on free atoms' orbitals, made orthogonal by Löwdin's method, and our own script averages over energy, so counts and shares are approximate.", "A shell's centre is the mean energy of the middle 80% of its filled states, over all its element's atoms, and its marks are the means around their 10% and 90% points. Its count includes its share of the bonds, so a formally empty shell has one too.", "Energies are from the valence-band top, and states are counted down to −12 eV, or −17 for Te 5s, Te 5p and Cl 3p. A shell may have gaps between its marks, so its centre is a mean and needn't be a level. Weight in a distant band can pull a mark far out, and the centre too.", "The shares of the highest filled and the lowest empty state are means over any states that are degenerate with them. Those within 0.3 eV can differ, since a flatter band nearby can outweigh that state.", "The rest of the states lies in shells that aren't named, such as most elements' outer s, or in no orbital, as between the atoms. Most metals' empty p shells aren't projected on, so their neighbours' counts and shares take in part of that weight.", "These states are calculated without spin–orbit coupling, which would split Pt 5d and Te 5p, and could mix or swap the make-up of the band edges.", "The remaining notes are on the crystal's structure and ground state.", "The ground state's two gaps alone don't show whether spin–orbit coupling has inverted the bands.", "Without spin–orbit coupling, a narrow gap in r²SCAN+rVV10 of a compound of Sb, Te, Hg or Tl can be too wide as well as too narrow.", "With spin–orbit coupling a gap in r²SCAN+rVV10 is usually too narrow, unless the bands are inverted, so it needn't be nearer the real one than the gap without."], "values": {"filled_shells": {"Pt 5d": {"electrons_per_atom": 8.8, "centre_eV": -3.68, "lower_mark_eV": -5.4, "upper_mark_eV": -1.9}, "Te 5s": {"electrons_per_atom": 1.9, "centre_eV": -11.5, "lower_mark_eV": -13.5, "upper_mark_eV": -6.2}, "Te 5p": {"electrons_per_atom": 3.9, "centre_eV": -3.41, "lower_mark_eV": null, "upper_mark_eV": -0.8}, "Cl 3p": {"electrons_per_atom": 5.5, "centre_eV": -3.07, "lower_mark_eV": -5.1, "upper_mark_eV": -1.6}}, "shares_within_0.3_eV_of_the_valence_band_top_percent": {"Te 5p": 81, "Cl 3p": 6, "Pt 5d": 6, "Te 5s": 3, "the rest": 3}, "shares_within_0.3_eV_of_the_conduction_band_bottom_percent": {"Te 5p": 70, "Pt 5d": 17, "Cl 3p": 4, "Te 5s": 4, "the rest": 6}, "shares_of_the_highest_filled_state_percent": {"Te 5p": 75, "Pt 5d": 11, "Cl 3p": 8, "Te 5s": 3, "the rest": 2}, "shares_of_the_lowest_empty_state_percent": {"Te 5p": 68, "Pt 5d": 21, "Te 5s": 5, "Cl 3p": 1, "the rest": 5}}, "structure": {"cell": {"a": 16.785, "b": 8.328, "c": 4.95, "beta": 91.18}, "sites": [["Pt", "4i", 0.0698, 0, 0.3278], ["Te", "4g", 0, 0.2123, 0], ["Te", "4i", 0.203, 0, 0.0083], ["Te", "8j", 0.1427, 0.2282, 0.6359], ["Cl", "4i", 0.4078, 0, 0.6992]], "relaxed_in": "r²SCAN+rVV10", "starting_structure": "a calculated one from the Alexandria database"}, "ground_state": {"method": "r²SCAN+rVV10", "program": "our DFT code", "energy_above_hull_meV_per_atom": 74, "magnetic_order": "none"}, "notes_on_the_results": {"notes": ["Part of Te 5p lies far down, among the s bands, which pull its lower mark down to −6.6 eV, so that isn't given as a value."]}, "run_times": {"this_property": ["Our DFT code, r²SCAN+rVV10 single point with density of states (12 atoms, 96 k-points, 704-point k-mesh for the density of states): 68 s on 16 vCPUs (Intel Xeon)."]}}